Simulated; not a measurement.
{"formula": "CaRuPd2Ga4", "space_group": "R-3m", "property": "Bader charges", "method": {"name": "r²SCAN, with Bader's analysis of the density", "program": "our DFT code", "known_error": "In our tests on over 100 crystals, our DFT code's and VASP's mean charges of an element differed by 0.01 e in the median, and by about 0.3 e at most, in perchlorates, where our DFT code's match a calculation with all the electrons."}, "notes": ["Sites are numbered by element in the order of the structure's list, and are given only where an element's atoms differ by 0.05 e or more.", "A Bader charge is not an oxidation state: in a salt it's usually smaller, and in an alloy it also counts how the atoms share the space.", "Our own script averages the atoms' charges, and gives any maximum of the density on a bond between two like atoms of a non-metal or metalloid to those atoms.", "Electrons between the atoms, as in an electride, count as an atom's unless the density has a maximum there."], "structure": {"cell": {"a": 4.216, "c": 27.046}, "sites": [["Ca", "3a", 0, 0, 0], ["Ru", "3b", 0, 0, 0.5], ["Pd", "6c", 0, 0, 0.2344], ["Ga", "6c", 0, 0, 0.1348], ["Ga", "6c", 0, 0, 0.4037]], "relaxed_in": "r²SCAN", "starting_structure": "a calculated one from the Alexandria database"}, "values": {"mean_charges_e": {"Ca": 1.39, "Ru": -0.62, "Pd": -0.79, "Ga": 0.2}, "charges_of_unlike_sites_e": {"Ga1": 0.51, "Ga2": -0.1}, "mean_basin_volumes_Å3": {"Ca": 15.0, "Ru": 16.6, "Pd": 20.5, "Ga": 16.5}}, "ground_state": {"method": "r²SCAN", "program": "our DFT code", "energy_above_hull_meV_per_atom": 96, "magnetic_order": "none"}, "run_times": {"this_property": ["Our DFT code, r²SCAN single point with Bader charges (8 atoms, 722 k-points): 24 s on 4 vCPUs (AMD EPYC)."]}}